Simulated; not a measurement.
{"about": "The threshold displacement energy is the least kinetic energy that one atom of a crystal has to be given for a defect to be left behind. It decides which ions and electrons damage the crystal in plasma etching, ion implantation and electron microscopy, and it depends strongly on the direction of the kick.", "case": "As, bonded to 4 Al, in AlAs (zinc blende structure), kicked in one direction (random direction 6, along [0.17 −1 0.01], 48° from pointing at a bonded neighbour)", "series": ["Displacing As, bonded to 4 Al, in AlAs (zinc blende structure), as the kick's direction (indexed in cubic axes) changes", "Displacing an atom X, bonded to 4 A, in crystals AX of the zinc blende structure, with the kick's direction fixed (random direction 6, along [0.17 −1 0.01], 48° from pointing at a bonded neighbour), as the crystal changes"], "method": "Born–Oppenheimer molecular dynamics in r²SCAN, in VASP (plane waves to 300 eV, the PAW files Al, As, one mean-value k-point, no spin, and Gaussian smearing of 0.1 eV), in a cell of 144 atoms at the lattice constants of r²SCAN. One atom of the relaxed crystal is given the kick, and our own velocity Verlet integrator moves the atoms on VASP's forces. Friction on the half of the atoms that lie farthest from the kick stands in for the rest of the crystal. A trajectory ends once every atom is back on a site of its own element, though not necessarily its first one, or once the damage has stopped changing. What is left is then relaxed, and counts as damage if an atom is still out of place and the cell lies over 0.5 eV above the perfect one. The kick is raised in strides of 20%, or more while no atom gets far, and the first stride that leaves damage is halved. Where an atom first went over 1.8 bonds and came back, at under two thirds of the threshold, the kicks 9.5% on either side are tried too.", "limits": "The nuclei are classical and start at rest, with no thermal or zero-point motion, which would blur the threshold. The electrons stay in their lowest state without spin, so excited states and doping play no part. The cell as a whole is neutral, though a vacancy and an interstitial in it can take opposite charges. Damage counts as lasting if it's still there at the end, however small the barrier to its healing, so much of it may not survive at room temperature. A stronger kick doesn't always leave more damage, and a narrow window of damage can be missed between the kicks that were tried, or below them.", "tests_of_the_method": "The cell's size, the friction and the rules for ending a trajectory were tested without DFT, on 180 thresholds in eight classical models of Si, diamond, SiC, GaN, CdTe, quartz and MgO, against longer runs in cells of about 4,000 atoms with no friction, and with the damage relaxed in both. Of the thresholds for any damage, 60% were the same and 86% within 20%, but 8% differed by over a factor of 1.5, and those for a vacancy and an interstitial did about as well. In the same models a search in steps of 9.5% found a lower window of damage in a tenth of the cases, a median 30% lower. The PAW files' errors at short range are from two free atoms' energy in r²SCAN, in VASP at 400 eV, less that with all electrons, in PySCF. Of 24 relaxed vacancy–interstitial pairs that were drawn at random (in Al2O3, AlN, GaAs, Ge, MgO, Si3N4, SiC, SiGe, SiO2), and run for 0.5 ps at about 250 K, 24 lasted. ", "lab_check": "In tetrahedral semiconductors this method passed its check against measurements. It sets r²SCAN's least threshold for a vacancy and an interstitial, over 10 to 16 directions, against one study's least threshold for each atom, as measured by irradiation with electrons: Si in Si, 10.4 against 12.9 eV (−19%, Loferski and Rappaport, Phys. Rev. 111, 432 (1958)); Ge in Ge, 9.52 against 14.5 eV (−34%, Loferski and Rappaport, Phys. Rev. 111, 432 (1958)); C in diamond, 31.1 against 35 eV (−11%, Phys. Rev. B 14, 3690 (1976)); C in SiC (3C), 18 against 21 eV (−14%, Limoge, C. R. Physique 9, 370 (2008)); As in GaAs, 10.4 against 10 eV (+4%, Barry et al., IEEE Trans. Nucl. Sci. 37, 1726 (1990)); P in InP, 10.4 against 8 eV (+30%, Massarani and Bourgoin, Phys. Rev. B 34, 2470 (1986)); Ga in GaN, 23.7 against 19 eV (+25%, IEEE Trans. Nucl. Sci. (2002)). The median error is 19%, against a pass mark of 25%. Of the 13 pairs whose measured values differ by a factor of 1.5 or more, 11 are in the right order, against a mark of 80%, and the error in their log ratios is 32% of those ratios' size, against a mark of 50%. Our rule for an empty site was changed after InP's first results had been seen. That is 7 of the 14 atoms that were planned, and the rest were left out for their cost and their little use in chips. Indium in InP wasn't among them, as its two measurements disagree (3 to 4 eV, and 6.7), but our 10.4 eV is at least 55% over both, and with 6.7 the pairs' order would just miss its mark. Our damage may be among any element and has to last only a picosecond or less, whereas a measurement is put down to one element, and sees only defects that last far longer.", "crystal_in_r²SCAN": {"name": "AlAs (zinc blende structure)", "axes_in_which_directions_are_indexed_Å": {"a": [5.676, 0.0, 0.0], "b": [0.0, 5.676, 0.0], "c": [0.0, 0.0, 5.676]}, "volume_per_atom_Å³": 22.86, "masses_Da": {"Al": 26.98, "As": 74.92}, "shortest_distance_between_the_supercell's_images_Å": 16.5, "the_struck_atom's_bonds_Å": {"Al": [2.46, 2.46, 2.46, 2.46]}, "the_struck_atom's_Bader_charge": -1.98, "mean_Bader_charges": {"Al": 1.98, "As": -1.98}}, "direction": {"name": "random direction 6, along [0.17 −1 0.01], 48° from pointing at a bonded neighbour", "unit_vector": [0.166, -0.986, 0.014], "atoms_near_its_line": [{"element": "Al", "ahead_Å": 1.14, "aside_Å": 2.18}, {"element": "Al", "ahead_Å": 1.65, "aside_Å": 1.82}, {"element": "As", "ahead_Å": 3.27, "aside_Å": 2.33}, {"element": "Al", "ahead_Å": 4.41, "aside_Å": 1.63}]}, "threshold_displacement_energy_in_r²SCAN": {"for_any_lasting_damage": {"eV": 16.4, "between_eV": [15.7, 17.2]}, "for_a_vacancy_and_an_interstitial": {"eV": 16.4, "between_eV": [15.7, 17.2]}, "about": "Each is the middle of the two kicks that it lies between. The second needs an empty site: one that is left over when as many sites as possible are each given an atom of their own, within 0.8 of their shortest bond, or 0.65 for an atom of another element that has a nearer site. The second is usually sought up to three times the first, or 153 eV. The first also counts switched bonds and swapped atoms, if they cost over 0.5 eV. Either counts damage among any of the crystal's elements, and not only the struck one."}, "kicks_tried_in_r²SCAN": [{"kick_eV": 6.91, "outcome": "no damage: the crystal healed", "farthest_move_of_the_struck_atom_Å": 1.64, "most_kinetic_energy_of_another_atom_eV": 0.8, "fs": 190, "steps": 44, "drift_in_energy_as_percent_of_the_kick": 0.4}, {"kick_eV": 8.29, "outcome": "no damage: the crystal healed", "farthest_move_of_the_struck_atom_Å": 1.92, "most_kinetic_energy_of_another_atom_eV": 1.3, "fs": 209, "steps": 50, "drift_in_energy_as_percent_of_the_kick": 0.2}, {"kick_eV": 9.95, "outcome": "no damage: the crystal healed", "farthest_move_of_the_struck_atom_Å": 2.45, "most_kinetic_energy_of_another_atom_eV": 1.0, "fs": 375, "steps": 85, "drift_in_energy_as_percent_of_the_kick": 0.3}, {"kick_eV": 11.9, "outcome": "no damage: the crystal healed", "farthest_move_of_the_struck_atom_Å": 3.08, "most_kinetic_energy_of_another_atom_eV": 1.2, "fs": 377, "steps": 89, "drift_in_energy_as_percent_of_the_kick": -0.5}, {"kick_eV": 14.3, "outcome": "no damage: the crystal healed", "farthest_move_of_the_struck_atom_Å": 3.71, "most_kinetic_energy_of_another_atom_eV": 1.8, "fs": 551, "steps": 129, "drift_in_energy_as_percent_of_the_kick": -0.7}, {"kick_eV": 15.7, "outcome": "no damage: the crystal healed, after 2 As atoms had changed places", "farthest_move_of_the_struck_atom_Å": 4.63, "most_kinetic_energy_of_another_atom_eV": 1.6, "fs": 910, "steps": 203, "drift_in_energy_as_percent_of_the_kick": -0.8}, {"kick_eV": 17.2, "outcome": "damage (empty sites: 1 As; atoms between sites or sharing one: 2 As)", "farthest_move_of_the_struck_atom_Å": 6.01, "most_kinetic_energy_of_another_atom_eV": 1.7, "stored_energy_eV": 7.84, "fs": 960, "steps": 214, "drift_in_energy_as_percent_of_the_kick": -0.5}], "course_of_the_weakest_damaging_kick_in_r²SCAN": {"kick_eV": 17.2, "columns": ["fs", "the struck atom's distance from its site, Å", "its kinetic energy, eV", "the cell's potential energy, eV"], "rows": [[6.41, 0.42, 16.25, 0.94], [8.15, 0.53, 15.71, 1.45], [11.72, 0.76, 14.43, 2.58], [19.39, 1.2, 11.78, 4.39], [27.86, 1.64, 9.73, 5.76], [39.62, 2.2, 7.94, 7.84], [61.28, 3.08, 4.69, 10.49], [93.47, 3.89, 1.32, 12.08], [137.3, 4.34, 0.71, 12.97], [200.6, 5.23, 1.11, 11.86], [302.87, 5.99, 0.29, 12.26], [453.83, 5.05, 0.13, 10.83], [677.84, 4.66, 0.24, 10.47]], "highest_potential_energy": {"eV": 13.27, "as_percent_of_the_kick": 77, "fs": 161.6, "the_struck_atom's_distance_from_its_site_Å": 4.62}, "most_kinetic_energy_of_another_atom": {"element": "As", "eV": 1.65, "fs": 112.9}, "closest_approaches_Å": {"Al–Al": 2.69, "Al–As": 2.02, "As–As": 2.17}, "error_of_the_PAW_files_for_two_free_atoms_that_close_as_percent_of_the_kick": {"As–As": -0.1}}, "what_it_leaves_in_r²SCAN": {"kick_eV": 17.2, "the_struck_atom_ends": "sharing a site of As with an atom of As, 4.9 Å from its start", "empty_sites": [{"element": "As", "from_the_struck_atom's_site_Å": 0.0}], "atoms_out_of_place": 2, "those_atoms": [{"atom": "the struck As (number 1)", "moved_Å": 4.91, "nearest_site": "As", "from_that_site_Å": 1.28, "from_the_nearest_empty_site_or_its_periodic_image_Å": 4.91, "shares_that_site_with_number": 101, "neighbours_Å": [["Al", 2.32], ["As", 2.44], ["Al", 2.51], ["Al", 2.52]]}, {"atom": "another As (number 101)", "moved_Å": 1.28, "nearest_site": "As", "from_that_site_Å": 1.28, "from_the_nearest_empty_site_or_its_periodic_image_Å": 6.61, "shares_that_site_with_number": 1, "neighbours_Å": [["Al", 2.32], ["As", 2.44], ["Al", 2.49], ["Al", 2.52]]}], "atoms_that_took_a_like_atom's_site": 0, "stored_energy_eV": 7.84, "stored_as_percent_of_the_kick": 46}, "energies_by_method": {"about": "Single points in VASP, without spin, on the r²SCAN structures from the kick of 17.2 eV, each less the perfect cell's energy in the same method. They show how far the methods agree on the energies behind the threshold, and aren't thresholds themselves.", "potential_energy_of_its_highest_frame": {"r²SCAN": {"eV": 13.27}, "PBEsol": {"eV": 11.4, "percent_over_r²SCAN": -14.1}, "RPBE": {"eV": 12.07, "percent_over_r²SCAN": -9.1}, "HSE06": {"eV": 13.12, "percent_over_r²SCAN": -1.1}, "with_other_settings": {"r²SCAN on four k-points": {"eV": 13.21, "percent_over_r²SCAN": -0.5}, "r²SCAN at 500 eV, with the PAW files Al_GW, As_GW": {"eV": 13.29, "percent_over_r²SCAN": 0.1}}, "the_methods_agree_on_its_sign": true}, "energy_stored_in_the_relaxed_damage": {"r²SCAN": {"eV": 7.84}, "PBEsol": {"eV": 6.72, "percent_over_r²SCAN": -14.2}, "RPBE": {"eV": 7.19, "percent_over_r²SCAN": -8.3}, "HSE06": {"eV": 7.73, "percent_over_r²SCAN": -1.4}, "with_other_settings": {"r²SCAN on four k-points": {"eV": 7.76, "percent_over_r²SCAN": -1.0}, "r²SCAN at 500 eV, with the PAW files Al_GW, As_GW": {"eV": 7.89, "percent_over_r²SCAN": 0.6}}, "the_methods_agree_on_its_sign": true}, "spin": "In r²SCAN, a start from parallel moments on the atoms around the damage finds no lower state with spin."}, "projectiles_from_r²SCAN's_threshold_for_any_damage": {"about": "The least energy with which each could hand a free atom of this element 16.4 eV, in one head-on collision. These aren't a real ion's thresholds: it loses energy on its way in and pushes on several atoms at once, but in a compound can hand on more by way of another element's atom.", "ions_eV": {"H": 313.0, "He": 85.2, "B": 37.2, "F": 25.4, "Ar": 18.1, "As": 16.4, "Xe": 17.7}, "electron_keV": 402.0}, "repeats": [{"method": "RPBE in place of r²SCAN, at its own lattice constants", "about": "Its search began at the main one's two deciding kicks, and has the same steps of 9.5%, so a smaller change may not show. Even two runs of one kick with the same settings can end differently, as tiny differences grow, so a change needn't come from what was altered.", "threshold_for_any_lasting_damage_eV": 13.7, "percent_over_the_main_one": -16, "kicks_that_left_no_damage_eV": [13.1], "kicks_that_left_damage_eV": [14.3, 15.7, 17.2]}], "structures": {"about": "Lengths are in Å, positions are Cartesian, and atoms are counted from 0.", "primitive_cell": {"symbols": ["Al", "As"], "cell": [[0.0, 2.8381, 2.8381], [2.8381, 0.0, 2.8381], [2.8381, 2.8381, 0.0]], "positions": [[0.0, 0.0, 0.0], [1.4191, 1.4191, 1.4191]]}, "struck_atom_of_the_primitive_cell": 1, "supercell_in_primitive_vectors": [[-5, 2, 2], [-2, 5, -1], [2, 1, -5]], "struck_atom_of_the_supercell": {"number": 1, "starts_at": [15.61, -9.933, -1.419]}, "supercell_after_the_kick_of_17.2_eV": {"symbols": ["Al", "As", "Al", "As", "Al", "As", "Al", "As", "Al", "As", "Al", "As", "Al", "As", "Al", "As", "Al", "As", "Al", "As", "Al", "As", "Al", "As", "Al", "As", "Al", "As", "Al", "As", "Al", "As", "Al", "As", "Al", "As", "Al", "As", "Al", "As", "Al", "As", "Al", "As", "Al", "As", "Al", "As", "Al", "As", "Al", "As", "Al", "As", "Al", "As", "Al", "As", "Al", "As", "Al", "As", "Al", "As", "Al", "As", "Al", "As", "Al", "As", "Al", "As", "Al", "As", "Al", "As", "Al", "As", "Al", "As", "Al", "As", "Al", "As", "Al", "As", "Al", "As", "Al", "As", "Al", "As", "Al", "As", "Al", "As", "Al", "As", "Al", "As", "Al", "As", "Al", "As", "Al", "As", "Al", "As", "Al", "As", "Al", "As", "Al", "As", "Al", "As", "Al", "As", "Al", "As", "Al", "As", "Al", "As", "Al", "As", "Al", "As", "Al", "As", "Al", "As", "Al", "As", "Al", "As", "Al", "As", "Al", "As", "Al", "As", "Al", "As"], "cell": [[11.3525, -8.5144, -8.5144], [11.3525, -8.5144, 8.5144], [-11.3525, -8.5144, 8.5144]], "positions": [[14.31, -11.23, -2.75], [16.48, -14.75, -1.04], [14.22, -14.27, -0.01], [15.54, -12.76, 1.51], [14.19, -17.03, 2.84], [15.61, -15.61, 4.27], [17.05, -14.21, 2.86], [18.45, -12.77, 4.27], [14.18, -19.89, 5.67], [15.6, -18.47, 7.1], [8.54, -8.53, -5.61], [9.96, -7.11, -4.22], [8.53, -11.37, -2.82], [9.97, -9.96, -1.4], [11.37, -8.53, -2.83], [12.83, -7.13, -1.44], [8.54, -14.19, 0.0], [9.95, -12.77, 1.43], [11.4, -11.39, 0.0], [12.83, -9.95, 1.39], [8.5, -17.01, 2.86], [9.9, -15.6, 4.31], [11.32, -14.19, 2.91], [12.75, -12.75, 4.29], [14.2, -11.31, 2.92], [15.62, -9.9, 4.31], [8.64, -19.74, 5.63], [10.0, -18.38, 7.11], [11.4, -16.99, 5.67], [12.79, -15.57, 7.1], [14.21, -14.17, 5.68], [15.63, -12.75, 7.1], [8.49, -22.72, 8.53], [9.93, -21.29, 9.93], [5.66, -8.54, -2.84], [7.08, -7.14, -1.41], [2.83, -14.21, -0.01], [4.26, -12.82, 1.41], [5.67, -11.37, 0.0], [7.09, -9.95, 1.41], [8.53, -8.54, -0.01], [9.97, -7.11, 1.38], [2.83, -17.02, 2.82], [4.24, -15.63, 4.27], [5.69, -14.21, 2.85], [7.08, -12.77, 4.26], [8.51, -11.36, 2.83], [9.94, -9.93, 4.24], [11.37, -8.52, 2.81], [12.76, -7.11, 4.25], [5.56, -17.1, 5.71], [7.0, -15.66, 7.1], [8.45, -14.21, 5.7], [9.88, -12.77, 7.11], [11.32, -11.35, 5.69], [12.74, -9.93, 7.1], [5.77, -20.06, 8.63], [7.06, -18.44, 9.92], [8.49, -17.03, 8.49], [9.89, -15.61, 9.9], [0.0, -11.36, 0.0], [1.42, -9.94, 1.4], [2.83, -8.51, -0.01], [4.25, -7.07, 1.41], [5.69, -5.67, -0.01], [7.11, -4.25, 1.4], [-0.01, -14.21, 2.84], [1.41, -12.79, 4.24], [2.84, -11.39, 2.79], [4.26, -9.98, 4.18], [5.67, -8.51, 2.79], [7.15, -7.1, 4.15], [2.84, -14.17, 5.67], [4.25, -12.75, 7.1], [5.66, -11.33, 5.68], [7.07, -9.89, 7.09], [8.5, -8.5, 5.66], [9.91, -7.09, 7.09], [2.91, -17.1, 8.42], [4.26, -15.66, 9.9], [5.66, -14.18, 8.52], [7.09, -12.77, 9.95], [8.48, -11.32, 8.53], [9.94, -9.94, 9.96], [5.67, -17.02, 11.37], [7.11, -15.61, 12.77], [-0.02, -5.66, -0.01], [1.42, -4.25, 1.41], [2.84, -2.82, -0.01], [4.26, -1.39, 1.39], [-2.85, -11.37, 2.83], [-1.44, -9.94, 4.23], [-0.04, -8.52, 2.78], [1.37, -7.08, 4.16], [2.84, -5.65, 2.83], [4.26, -4.15, 4.22], [-2.87, -14.24, 5.69], [-1.46, -12.85, 7.11], [-0.11, -11.46, 5.64], [1.25, -10.09, 7.06], [2.59, -8.74, 5.44], [3.4, -7.96, 7.48], [5.9, -5.47, 5.43], [7.26, -4.11, 7.03], [0.05, -14.21, 8.51], [1.45, -12.77, 9.92], [2.85, -11.31, 8.51], [4.3, -9.97, 10.01], [5.64, -8.46, 8.52], [7.14, -7.14, 10.02], [2.83, -14.22, 11.33], [4.24, -12.83, 12.79], [5.67, -11.39, 11.42], [7.11, -9.96, 12.81], [2.82, -17.02, 14.21], [4.26, -15.62, 15.62], [-0.03, 0.0, 0.0], [1.4, 1.41, 1.41], [-2.83, -5.67, 2.84], [-1.4, -4.26, 4.27], [0.02, -2.84, 2.86], [1.46, -1.42, 4.29], [-5.65, -11.34, 5.69], [-4.22, -9.92, 7.1], [-2.8, -8.5, 5.67], [-1.37, -7.08, 7.1], [0.05, -5.66, 5.67], [1.53, -4.24, 7.09], [-2.81, -11.35, 8.51], [-1.42, -9.92, 9.95], [0.03, -8.51, 8.53], [1.37, -7.06, 10.02], [-2.79, -14.19, 11.29], [-1.4, -12.76, 12.74], [0.02, -11.35, 11.34], [1.43, -9.93, 12.78], [-0.02, -14.19, 14.18], [1.41, -12.79, 15.61], [-5.67, -5.7, 5.69], [-4.25, -4.27, 7.1], [-5.66, -8.5, 8.5], [-4.24, -7.09, 9.93], [-5.67, -11.32, 11.3], [-4.3, -9.92, 12.79]]}}, "run_times": ["r²SCAN relaxation of the crystal's own cell in VASP (2 atoms): 82 s on 16 vCPUs (AMD EPYC).", "r²SCAN relaxation in VASP (144 atoms): 233 s on 32 vCPUs (Intel Xeon).", "a leg of a r²SCAN trajectory in VASP, 9 runs (144 atoms): 881 to 3,636 s each on 32 vCPUs (AMD EPYC, Intel Xeon).", "r²SCAN relaxation after a trajectory, in VASP (144 atoms): 321 s on 32 vCPUs (Intel Xeon).", "single points in VASP (r²SCAN, PBEsol, RPBE), 3 runs (144 atoms): 137 to 177 s each on 32 vCPUs (AMD EPYC).", "single point in VASP (r²SCAN), 7 runs (144 atoms): 143 to 321 s each on 32 vCPUs (AMD EPYC, Intel Xeon).", "single points in VASP (r²SCAN, HSE06), 3 runs (144 atoms): 1,025 to 1,155 s each on 32 vCPUs (AMD EPYC, Intel Xeon).", "r²SCAN single point in VASP, with Bader's charges by critic2 (144 atoms): 220 s on 32 vCPUs (AMD EPYC).", "RPBE relaxation of the crystal's own cell in VASP (2 atoms): 18 s on 16 vCPUs (AMD EPYC).", "RPBE relaxation in VASP (144 atoms): 113 s on 32 vCPUs (Intel Xeon).", "a leg of a RPBE trajectory in VASP, 4 runs (144 atoms): 1,402 to 2,941 s each on 32 vCPUs (AMD EPYC, Intel Xeon).", "RPBE relaxation after a trajectory, in VASP, 3 runs (144 atoms): 199 to 430 s each on 32 vCPUs (AMD EPYC, Intel Xeon)."]}